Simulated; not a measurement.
{"material": "amorphous SiO₂/largely crystalline HfO₂ with an oxide layer of 50% Ba and 50% Ca", "family": "dipole layers between amorphous silica and largely crystalline hafnia", "design": {"dopant": "Ca", "codopant": "Ba", "share": 50}, "added_cations_1e14_per_cm2": {"Ba": 3.63, "Ca": 3.63}, "method": "Learned potentials made this structure. NEP89 quenched the two films, and PET-MAD relaxed them, and then, with every mass set to 25 u, melted the middle of the stack at 5000 K, held it at 3200 K for 4.5 ps, cooled it to 1400 K in 9 ps and then to 100 K, and relaxed it. r²SCAN at 500 eV (PAW, Γ point, dipole correction) then relaxed it for up to 12 steps, towards 0.12 eV/Å. Atoms tagged 0 stayed where the potentials put them, and those tagged 2 moved as one body. The undoped stacks' and crystalline oxides' values were calculated beforehand in the DFT code, with the same PAW files. A threshold shift is the vacuum step of a blank, which is the same stack with a layer of HfO₂, less this stack's.", "check_against_measurements": "This method missed its check: for six elements, differences between mean shifts were 0.32 V off, where 0.25 was allowed and predicting no change gives 0.44. That supports a large change's direction, and not its size. The other quantities are unchecked. No measured shift was compared for Ba. No measured shift was compared for Ca.", "limits": "There is no silicon channel, gate metal or fixed charge, and the layer was put at the interface by hand. The potentials have no explicit long-range electrostatics. PET-MAD's energies favour large dipoles more than r²SCAN's do, so it probably exaggerates differences between layers. The slab's free faces can set its gap. The melt's height is fixed by an assumed volume for each oxide, which the added thickness mostly repeats.", "note": "This is one small glass. Its step scatters from glass to glass by 0.6 to 1.2 V, depending on the layer, so only the mean of many is a prediction. A state's shares are as the DFT code divides it among the atoms, and another division would give other shares.", "zero_of_the_shifts": "The blank only adds HfO₂ to HfO₂, which should shift nothing, yet its vacuum step lies 0.26 ± 0.05 V from that of the stack with no layer, for an unknown cause. So the zero of these shifts is unsure by about that much, and those from the blank were mostly more negative than the measured ones.", "threshold_shift_of_all_cells_V": {"mean": -1.093, "standard_error": 0.077, "cells": 128, "mean_from_the_stack_with_no_layer": -0.828}, "r2SCAN": {"vacuum_step_hafnia_less_silica_eV": -0.008, "slab_gap_eV": 3.571, "highest_filled_state_shares": {"O": 0.94, "Si": 0.0, "Hf": 0.04, "Ca": 0.01, "Ba": 0.01}, "lowest_empty_state_shares": {"O": 0.57, "Si": 0.07, "Hf": 0.02, "Ca": 0.17, "Ba": 0.17}, "threshold_shift_V": -0.788, "largest_force_left_eV_per_angstrom": 1.125, "dopants": {"Ba": {"effective_coordination_number": 5.09, "oxygen_bond_angstrom": 2.665, "share_of_its_oxygens_on_Si": 0.47, "share_of_its_oxygens_on_Hf": 0.53}, "Ca": {"effective_coordination_number": 4.63, "oxygen_bond_angstrom": 2.296, "share_of_its_oxygens_on_Si": 0.41, "share_of_its_oxygens_on_Hf": 0.65}}, "Si_O_Si_bridges": 44, "oxygens_on_one_Si": 8, "O_O_bonds": 0}, "structure_from_the_learned_potentials": {"cell_angstrom": [10.5, 10.5, 29.0], "elements": "O Si O O Si O O O Si O O O Si Si O O Si O O Si Si Si O O O O O O O Si Si O O Si O Si Si O Si O O O O O O O Si O O Si O Si O Si O Si O O O Si O O O Si O O Si Si O O O O O O Hf O O Hf O Hf O Hf O O Hf O O O O O O Hf O O Hf Hf O O Hf O Hf O O O O O O Hf Hf Hf O Hf O Hf Hf O Hf O O O O Hf O O O Hf Hf O O Hf O O O Hf O O Hf O O O Hf O O O O O O O O Ca Ba O O Ca O Ba Ba Ca Ba Ca", "tags": "1110100111100111100000000110110111001101000010001111101001101001000010112221222212112121221121211111221121111122211211221122122112221211122212211111111111111111", "positions_angstrom": [[10.183, 8.326, 12.888], [9.489, 9.622, 12.112], [5.975, 6.157, 9.127], [5.727, 4.44, 7.256], [2.741, 7.982, 11.012], [9.86, 3.636, 5.856], [4.069, 10.345, 7.595], [7.44, 8.029, 10.454], [3.7, 1.469, 13.085], [7.039, 3.991, 9.751], [4.124, 7.818, 10.079], [3.89, 1.062, 5.253], [5.192, 7.603, 6.041], [5.888, 1.182, 10.966], [0.765, 4.761, 9.758], [3.284, 5.626, 8.953], [1.683, 5.957, 9.131], [2.062, 2.992, 5.605], [9.553, 6.292, 6.014], [6.739, 4.906, 8.414], [4.602, 10.347, 6.05], [10.162, 10.208, 6.482], [0.714, 2.523, 7.793], [4.682, 3.587, 5.168], [3.867, 2.398, 7.511], [7.929, 9.525, 12.618], [3.241, 2.769, 13.947], [0.279, 1.008, 5.685], [8.888, 2.235, 9.03], [8.513, 8.678, 9.361], [3.622, 2.554, 5.892], [2.878, 7.411, 12.483], [4.909, 1.904, 12.028], [6.705, 8.84, 11.751], [6.201, 0.14, 6.217], [4.479, 6.776, 8.884], [10.014, 6.716, 13.18], [0.61, 1.284, 10.195], [4.22, 1.172, 8.537], [3.078, 1.076, 9.633], [7.399, 4.626, 5.28], [4.439, 8.884, 5.343], [8.222, 4.952, 7.728], [5.248, 6.187, 5.246], [5.57, 1.453, 9.38], [1.017, 6.368, 7.722], [5.783, 4.693, 5.664], [9.318, 7.638, 8.35], [9.843, 6.047, 11.68], [0.101, 4.66, 11.237], [10.231, 0.35, 12.743], [2.008, 0.601, 10.708], [2.349, 1.328, 12.105], [8.778, 4.847, 6.181], [5.863, 10.092, 11.162], [7.301, 9.563, 6.72], [8.658, 9.953, 5.941], [1.125, 4.197, 12.339], [0.713, 6.296, 14.125], [10.303, 7.266, 7.106], [7.36, 1.862, 11.203], [10.142, 0.188, 8.036], [4.367, 7.405, 7.411], [8.158, 2.908, 10.275], [7.586, 9.566, 8.323], [0.325, 8.695, 6.452], [10.347, 1.604, 8.804], [0.586, 2.57, 6.177], [9.266, 3.641, 11.212], [6.732, 8.081, 6.318], [9.476, 9.45, 10.455], [1.588, 7.186, 10.165], [8.745, 9.424, 21.817], [5.245, 6.701, 22.016], [1.746, 8.175, 23.402], [5.196, 5.249, 18.017], [3.487, 1.779, 23.826], [10.492, 0.339, 22.296], [5.238, 4.172, 21.82], [10.492, 5.588, 22.303], [6.97, 7.465, 16.597], [5.247, 8.174, 23.407], [3.549, 10.24, 20.091], [3.664, 1.26, 16.408], [6.993, 0.337, 22.303], [10.274, 8.24, 19.611], [6.991, 1.777, 23.831], [5.301, 2.543, 18.207], [10.495, 9.47, 23.769], [1.743, 6.7, 22.014], [7.232, 8.173, 19.533], [8.765, 4.063, 19.646], [1.742, 1.451, 22.01], [7.006, 0.173, 20.202], [8.739, 2.924, 23.407], [1.616, 9.347, 19.65], [0.715, 2.67, 15.476], [1.844, 0.041, 18.134], [7.036, 1.569, 18.552], [4.851, 7.707, 18.563], [1.74, 2.923, 23.403], [6.998, 9.47, 23.779], [8.613, 6.423, 13.945], [3.926, 0.085, 13.811], [3.495, 7.031, 23.826], [3.494, 2.662, 20.002], [7.067, 2.86, 20.052], [5.166, 3.983, 19.7], [1.8, 3.923, 19.67], [3.393, 6.31, 17.552], [10.492, 1.776, 23.827], [3.493, 5.588, 22.301], [8.744, 6.701, 22.015], [3.582, 1.25, 18.436], [0.198, 6.661, 18.491], [8.742, 1.454, 22.014], [6.724, 6.58, 18.34], [0.02, 5.421, 20.203], [3.497, 9.473, 23.778], [10.496, 7.028, 23.83], [3.477, 5.247, 20.111], [8.762, 9.548, 19.698], [5.25, 9.422, 21.821], [5.243, 1.45, 22.017], [6.876, 5.374, 20.139], [8.746, 8.174, 23.404], [6.992, 5.586, 22.304], [2.085, 7.641, 18.683], [1.577, 5.229, 18.033], [3.492, 0.337, 22.3], [6.983, 4.219, 23.781], [1.749, 9.422, 21.816], [8.723, 5.637, 18.266], [5.239, 2.925, 23.406], [2.112, 2.695, 17.957], [10.487, 0.156, 20.171], [5.412, 9.231, 19.692], [8.734, 4.174, 21.823], [6.997, 7.027, 23.832], [1.74, 4.172, 21.82], [2.637, 2.912, 15.979], [10.485, 4.219, 23.777], [3.488, 4.222, 23.778], [8.541, 0.101, 18.017], [10.488, 2.977, 19.663], [3.178, 4.82, 15.967], [2.163, 9.52, 10.962], [5.427, 0.012, 18.172], [5.972, 7.769, 12.634], [0.629, 2.253, 13.272], [6.98, 5.682, 12.063], [8.47, 2.866, 17.878], [10.242, 7.286, 16.672], [2.685, 5.426, 13.757], [3.381, 7.536, 16.023], [9.637, 4.727, 15.948], [1.886, 8.9, 14.47], [0.011, 1.499, 18.001], [5.123, 9.327, 15.852], [8.647, 8.145, 15.536]]}, "structure_after_r2SCAN": {"cell_angstrom": [10.5, 10.5, 29.0], "elements": "O Si O O Si O O O Si O O O Si Si O O Si O O Si Si Si O O O O O O O Si Si O O Si O Si Si O Si O O O O O O O Si O O Si O Si O Si O Si O O O Si O O O Si O O Si Si O O O O O O Hf O O Hf O Hf O Hf O O Hf O O O O O O Hf O O Hf Hf O O Hf O Hf O O O O O O Hf Hf Hf O Hf O Hf Hf O Hf O O O O Hf O O O Hf Hf O O Hf O O O Hf O O Hf O O O Hf O O O O O O O O Ca Ba O O Ca O Ba Ba Ca Ba Ca", "tags": "1110100111100111100000000110110111001101000010001111101001101001000010112221222212112121221121211111221121111122211211221122122112221211122212211111111111111111", "positions_angstrom": [[10.359, 8.568, 12.763], [9.534, 9.821, 12.063], [5.975, 6.166, 9.101], [5.727, 4.44, 7.256], [2.812, 8.123, 10.888], [9.86, 3.636, 5.856], [4.069, 10.345, 7.595], [7.494, 8.052, 10.449], [3.752, 1.793, 13.018], [6.94, 3.937, 9.705], [4.153, 7.964, 9.935], [3.89, 1.062, 5.253], [5.192, 7.603, 6.041], [5.927, 1.174, 10.924], [0.779, 4.89, 9.87], [3.262, 5.668, 9.038], [1.664, 6.064, 9.168], [2.062, 2.992, 5.605], [9.553, 6.292, 6.014], [6.739, 4.906, 8.414], [4.602, 10.347, 6.05], [10.162, 10.208, 6.482], [0.714, 2.523, 7.793], [4.682, 3.587, 5.168], [3.867, 2.398, 7.511], [7.994, 9.572, 12.582], [3.399, 3.199, 13.741], [0.279, 1.008, 5.685], [8.894, 2.258, 8.997], [8.541, 8.713, 9.366], [3.622, 2.554, 5.892], [3.059, 7.416, 12.275], [4.948, 2.031, 11.901], [6.768, 8.841, 11.753], [6.201, 0.14, 6.217], [4.479, 6.776, 8.884], [10.149, 6.988, 13.133], [0.616, 1.326, 10.183], [4.22, 1.172, 8.537], [3.08, 1.178, 9.634], [7.399, 4.626, 5.28], [4.439, 8.884, 5.343], [8.222, 4.952, 7.728], [5.248, 6.187, 5.246], [5.609, 1.376, 9.328], [1.017, 6.368, 7.722], [5.783, 4.693, 5.664], [9.318, 7.638, 8.35], [9.812, 6.169, 11.724], [-0.015, 4.726, 11.288], [10.145, 0.628, 12.718], [2.026, 0.746, 10.751], [2.364, 1.549, 12.099], [8.778, 4.847, 6.181], [5.867, 10.102, 11.234], [7.301, 9.563, 6.72], [8.658, 9.953, 5.941], [0.9, 4.148, 12.43], [0.956, 6.571, 13.922], [10.303, 7.266, 7.106], [7.409, 1.818, 11.142], [10.142, 0.188, 8.036], [4.367, 7.405, 7.411], [8.115, 2.928, 10.222], [7.586, 9.566, 8.323], [0.325, 8.695, 6.452], [10.347, 1.604, 8.804], [0.586, 2.57, 6.177], [9.118, 3.826, 11.101], [6.732, 8.081, 6.318], [9.475, 9.588, 10.401], [1.587, 7.415, 10.04], [9.451, 10.874, 21.911], [5.952, 8.151, 22.111], [2.453, 9.625, 23.496], [5.923, 6.639, 18.074], [4.194, 3.229, 23.92], [11.198, 1.789, 22.39], [5.945, 5.622, 21.914], [11.199, 7.038, 22.397], [7.613, 8.928, 16.704], [5.954, 9.624, 23.501], [4.255, 11.685, 20.196], [4.539, 2.528, 16.514], [7.7, 1.787, 22.398], [10.911, 9.737, 19.309], [7.698, 3.227, 23.925], [6.001, 3.974, 18.334], [11.202, 10.92, 23.864], [2.45, 8.15, 22.108], [7.925, 9.61, 19.63], [9.45, 5.503, 19.738], [2.448, 2.901, 22.104], [7.689, 1.613, 20.32], [9.446, 4.374, 23.501], [2.289, 10.76, 19.757], [1.154, 3.307, 15.688], [2.596, 1.419, 18.245], [7.716, 2.995, 18.692], [5.543, 9.096, 18.785], [2.446, 4.373, 23.498], [7.705, 10.92, 23.874], [8.853, 6.797, 14.089], [3.931, 0.546, 13.979], [4.201, 8.481, 23.92], [4.167, 4.111, 20.091], [7.775, 4.293, 20.182], [5.888, 5.411, 19.797], [2.49, 5.311, 19.745], [4.119, 7.736, 18.006], [11.198, 3.226, 23.921], [4.2, 7.038, 22.395], [9.451, 8.151, 22.11], [4.31, 2.656, 18.574], [0.869, 8.014, 18.44], [9.449, 2.904, 22.108], [7.432, 8.016, 18.444], [0.706, 6.879, 20.24], [4.204, 10.923, 23.872], [11.203, 8.478, 23.925], [4.193, 6.706, 20.127], [9.437, 10.982, 19.789], [5.957, 10.871, 21.915], [5.95, 2.9, 22.111], [7.572, 6.805, 20.209], [9.453, 9.624, 23.498], [7.699, 7.036, 22.399], [2.766, 9.002, 18.908], [2.331, 6.602, 18.095], [4.199, 1.787, 22.394], [7.689, 5.669, 23.875], [2.456, 10.872, 21.911], [9.42, 7.059, 18.315], [5.946, 4.375, 23.5], [2.805, 4.044, 17.978], [11.197, 1.548, 20.269], [6.129, 10.669, 19.838], [9.44, 5.623, 21.917], [7.703, 8.477, 23.926], [2.446, 5.622, 21.914], [3.121, 3.808, 15.951], [11.191, 5.669, 23.871], [4.195, 5.672, 23.872], [9.206, 1.573, 18.159], [11.186, 4.409, 19.703], [3.454, 5.628, 15.409], [2.262, 9.67, 11.028], [6.14, 1.426, 18.312], [6.04, 7.762, 12.609], [0.824, 2.323, 13.693], [7.13, 5.705, 12.373], [9.122, 4.309, 17.996], [10.994, 8.351, 16.467], [2.764, 5.41, 13.261], [4.085, 8.657, 16.342], [10.465, 5.659, 16.163], [2.459, 8.8, 14.461], [0.707, 2.796, 18.111], [5.6, 10.614, 16.085], [9.17, 8.853, 15.3]]}, "run_times": ["melt and quench of 2 cells with the learned potential PET-MAD, 64 runs (160 atoms): 1,966 to 6,242 s each on 4 vCPUs (AMD EPYC, Intel Xeon).", "r²SCAN relaxation, 128 runs (160 atoms): 118 to 1,112 s each on 16 vCPUs (AMD EPYC, Intel Xeon).", "HSE06 single point, 4 runs (160 atoms): 519 to 1,405 s each on 16 vCPUs (AMD EPYC, Intel Xeon)."]}